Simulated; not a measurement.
{"formula": "Ta4AlC3", "space_group": "P6_3/mmc", "property": "the optical frequencies, with the atoms that move in each", "method": {"name": "lattice dynamics at Γ, starting from the crystal as relaxed in r²SCAN", "program": "our DFT code", "run_in": "r²SCAN", "as_run": ["Our DFT code calculated the vibrations at Γ by perturbation theory in r²SCAN, for the relaxed crystal."], "in_general": "The harmonic frequencies at the zone centre of the primitive cell are calculated in the ground state's own method and magnetic order, for a metal or an insulator. They leave out the longitudinal shift, anharmonicity and the rest of the zone, so they can't show that a crystal is stable. Against 15 or more crystals' measurements, r²SCAN's and HSE06's highest frequency was typically 2 or 3% off, more if soft. Our DFT code gives the force constants, or VASP the forces on displaced atoms, from which our own scripts take them. The scripts impose the crystal's symmetry and the acoustic sum rule, and find the modes.", "caveats": ["Two forms have this group. This is α, of the Ti₄AlN₃ type, and β is calculated apart."]}, "notes": ["Our DFT code calculated the vibrations at Γ by perturbation theory in r²SCAN, for the relaxed crystal."], "values": {"lowest_optical_vibration_at_Γ_in_cm⁻¹": 41, "highest_vibration_at_Γ_without_the_longitudinal_shift_in_cm⁻¹": 680}, "structure": {"cell": {"a": 3.125, "c": 24.168}, "sites": [["Ta", "4e", 0, 0, 0.1574], ["Ta", "4f", "1/3", "2/3", 0.0553], ["Al", "2c", "1/3", "2/3", 0.25], ["C", "2a", 0, 0, 0], ["C", "4f", "1/3", "2/3", 0.6079]], "relaxed_in": "r²SCAN", "starting_structure": "a measured one from the Crystallography Open Database"}, "notes_on_the_results": {"notes": ["Optical vibrations at Γ in cm⁻¹, each with the element that has the largest share of its kinetic energy: 41 (×2, 95% Ta), 60 (95% Ta), 65 (×2, 92% Ta), 81 (×2, 97% Ta), 101 (91% Ta), 116 (×2, 93% Ta), 120 (×2, 96% Ta), 124 (×2, 100% Ta), 126 (×2, 100% Ta), 130 (98% Ta), 176 (95% Ta), 180 (×2, 91% Al), 181 (×2, 91% Al), 188 (100% Ta), 205 (98% Ta), 211 (100% Ta), 339 (92% Al), 340 (91% Al), 548 (×2, 97% C), 548 (×2, 97% C), 599 (95% C), 599 (95% C), 643 (98% C), 643 (98% C), 646 (×2, 97% C), 646 (×2, 98% C), 649 (×2, 97% C), 649 (×2, 98% C), 677 (100% C), 680 (100% C).", "Each element's frequency in cm⁻¹, if one of its atoms moved in every primitive cell, all in step, with the other atoms held, as a root mean square over sites and directions: Ta 147, Al 237 and C 617. That leaves out the forces between an atom and its own copies, the nearest 3.1 Å away, so an atom that moved alone could be far faster. The root mean square of all the frequencies at Γ, with the three acoustic ones as zero, is 401 cm⁻¹."]}, "run_times": {"this_calculation": ["Our DFT code, r²SCAN DFPT Γ-point phonons with their ground state (16 atoms, 512 k-points): 4.4 min on 16 vCPUs (AMD EPYC)."]}}